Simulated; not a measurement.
{"formula": "BaNiPdO4", "space_group": "Imma", "property": "Bader charges", "method": {"name": "r²SCAN+U (U = 2.4 eV on Ni), with Bader's analysis of the density", "program": "our DFT code", "known_error": "In our tests on over 100 crystals, our DFT code's and VASP's mean charges of an element differed by 0.01 e in the median, and by about 0.3 e at most, in perchlorates, where our DFT code's match a calculation with all the electrons."}, "notes": ["Sites are numbered by element in the order of the structure's list, and are given only where an element's atoms differ by 0.05 e or more.", "A Bader charge is not an oxidation state: in a salt it's usually smaller, and in an alloy it also counts how the atoms share the space.", "Our own script averages the atoms' charges, and gives any maximum of the density on a bond between two like atoms of a non-metal or metalloid to those atoms.", "The remaining notes are on the crystal's structure and ground state.", "In our tests on oxides of divalent Mn or Ni, the gap in r²SCAN with a U was mostly too narrow, by up to 1.8 eV.", "r²SCAN+U can choose the wrong magnetic order, or give one to a crystal that really has none."], "caution": "The crystal's structure or ground state is in some doubt; see the notes after the results.", "structure": {"cell": {"a": 6.267, "b": 6.24, "c": 9.9}, "sites": [["Ba", "4e", 0, 0.25, 0.6343], ["Ni", "4c", 0.25, 0.25, 0.25], ["Pd", "4a", 0, 0, 0], ["O", "8h", 0, 0.0336, 0.2052], ["O", "8i", 0.2035, 0.25, 0.0264]], "relaxed_in": "r²SCAN+U (U = 2.4 eV on Ni)", "starting_structure": "a calculated one from the Alexandria database"}, "values": {"mean_charges_e": {"Ba": 1.55, "Ni": 1.28, "Pd": 1.42, "O": -1.06}, "charges_of_unlike_sites_e": {"O1": -1.13, "O2": -0.99}, "mean_basin_volumes_Å3": {"Ba": 24.6, "Ni": 10.7, "Pd": 12.0, "O": 12.4}}, "ground_state": {"method": "r²SCAN+U", "program": "our DFT code", "energy_above_hull_meV_per_atom": 206, "magnetic_order": "ferromagnetic", "kind_of_order_is_decided_in_this_method": false}, "notes_on_the_results": {"notes": ["The remaining notes are on the crystal's structure and ground state.", "The magnetic order is undecided, since the lowest states are too close to rank with confidence.", "The gap depends on the order: in r²SCAN+U and on the same k-points, another state, with opposed spins and no net moment, has a gap that is 0.21 eV wider."]}, "run_times": {"this_property": ["Our DFT code, r²SCAN+U single point with Bader charges (14 atoms, 200 k-points, spin-polarised): 29 s on 16 vCPUs (AMD EPYC)."]}}